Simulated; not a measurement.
{"formula": "HfZr2Ni2Pd2P4", "space_group": "Pm", "property": "plasma frequency and Fermi velocity", "method": {"name": "r²SCAN", "program": "The DFT code and BoltzTraP2 26.3.1", "known_error": "In our tests on 28 metals, its plasma frequencies missed the measured ones by 13% in the median and were mostly too high, most of all in the magnets Fe and FeSn, at 1.7 and 2.6 times the measured."}, "notes": ["BoltzTraP2 interpolated the bands from 2366 irreducible k-points. The sums over the Fermi surface are at 300 K, without spin–orbit coupling. The plasma frequency is Drude's, unscreened. All electrons are taken to have one mean free path λ, which isn't calculated. Correlations that make electrons heavier are left out."], "caution": "Some of these results are doubtful; see the notes after them.", "structure": {"cell": {"a": 6.454, "b": 3.752, "c": 7.142, "beta": 91.36}, "sites": [["Hf", "1a", 0, 0, 0], ["Zr", "1b", 0.0543, 0.5, 0.6226], ["Zr", "1b", 0.5486, 0.5, 0.4687], ["Ni", "1a", 0.8969, 0, 0.3653], ["Ni", "1b", 0.159, 0.5, 0.2509], ["Pd", "1a", 0.3736, 0, 0.752], ["Pd", "1b", 0.671, 0.5, 0.881], ["P", "1a", 0.2582, 0, 0.4099], ["P", "1a", 0.7681, 0, 0.6694], ["P", "1b", 0.2779, 0.5, 0.9526], ["P", "1b", 0.7966, 0.5, 0.1997]], "relaxed_in": "r²SCAN", "starting_structure": "a calculated one from the Open Quantum Materials Database"}, "values": {"plasma_frequency_eV": 1.17, "rms_fermi_velocity_1e5_m_per_s": 2.2, "resistivity_times_mean_free_path_1e-16_ohm_m2": 90.7, "lowest_plasma_frequency_eV": 0.95, "highest_plasma_frequency_eV": 1.35, "resistivity_times_mean_free_path_along_best_axis_1e-16_ohm_m2": 78.0, "resistivity_times_mean_free_path_along_worst_axis_1e-16_ohm_m2": 125}, "ground_state": {"method": "r²SCAN", "program": "dft", "energy_above_hull_meV_per_atom": 52, "magnetic_order": "none"}, "notes_on_the_results": {"notes": ["The plasma frequency is 1.35 eV at 19° from [10−1], 1.16 along b and 0.95 at 13° from [101], with a root mean square of 1.17. On their own k-mesh, these sums have 0.17 states per eV and atom at the Fermi level.", "The resistivity times λ is 78.0 × 10⁻¹⁶ Ω m² at 21° from [10−1], 81.4 along b and 125 at 15° from [101], with a harmonic mean of 90.7.", "In this method it has few carriers, whose number rests on a slight overlap of the bands, so these figures are only rough."]}, "run_times": {"this_property": ["r²SCAN single point with band energies, 8 runs (11 atoms, 252 k-points): from 21 s (bands at 130 k-points) to 58 s (bands at 1,183 k-points) on 16 vCPUs (AMD EPYC), summing to 4.7 min.", "BoltzTraP2, band interpolation and Boltzmann transport, 4 runs (11 atoms, 4 bands): from 3 s (130 irreducible k-points) to 24 s (2,366 irreducible k-points) on 4 vCPUs (Intel Xeon), summing to 34 s.", "Together these used 77 vCPU-minutes."]}}